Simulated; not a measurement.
{"formula": "Pr(SO4)Cl", "space_group": "P2_1/c", "property": "dielectric response", "method": {"name": "r²SCAN perturbation theory, at 0 K", "program": "our DFT code", "known_error": "In our tests against measurements, in r²SCAN, electronic permittivities of main-group and closed-shell compounds were typically 4% too high (65 crystals), and static ones under 20 were 4% off (85, mostly measured at room temperature); in oxides with 4f in the core, three electronic ones were within 7% and four static ones under 30 were 1 to 22% off."}, "notes": ["The indices and the reflectance, at normal incidence, hold well below the gap and above the vibrations, and the polarisability is by Clausius and Mossotti's relation. A single permittivity is a mean over directions, and the single index and the reflectance follow from the mean electronic permittivity. The principal indices are listed lowest first, and the birefringence is their spread.", "Tensors have x along a and y in the plane of a and b, and a Born tensor is that of the atom at its site's listed position, with a row for each direction of the field. An element's sites are numbered in the structure's order.", "The listed frequencies are harmonic, at Γ and transverse, with each degenerate set given once. Stability away from Γ wasn't calculated.", "The remaining notes are on the crystal's structure and ground state.", "Pr is calculated as trivalent, with its 4f electrons held in the core, so their moment and levels are left out. Its PAW file is pslibrary's, regenerated with an added f projector that was set by agreement with VASP.", "Pr's filled 4f level can really lie above the anions' bands, and narrow the gap greatly.", "The gap in r²SCAN is usually too narrow, unless a real 4f level lies inside it."], "values": {"static_permittivity": 10.5, "electronic_permittivity": 3.14, "ionic_permittivity": 7.34, "refractive_index": 1.77, "principal_refractive_indices": [1.755, 1.769, 1.789], "birefringence": 0.034, "reflectance_below_the_gap": 0.077, "electronic_polarisability_Å3_per_formula_unit": 10.6, "static_permittivity_tensor": [[7.14, 0, -0.43], [0, 10.8, 0], [-0.43, 0, 13.5]], "electronic_permittivity_tensor": [[3.08, 0, 0], [0, 3.2, 0], [0, 0, 3.13]], "born_charges_e": [{"site": "Pr", "mean": 4.16, "tensor": [[3.99, -0.08, -0.06], [0.18, 4.36, -0.33], [-0.12, -0.29, 4.12]]}, {"site": "S", "mean": 4.0, "tensor": [[4.38, 0.34, 0.3], [0, 3.87, -0.05], [0.43, 0.1, 3.76]]}, {"site": "Cl", "mean": -1.18, "tensor": [[-0.82, -0.13, 0.17], [-0.15, -1.38, -0.16], [0.19, -0.11, -1.33]]}, {"site": "O1", "mean": -1.72, "tensor": [[-2.27, 0.64, 0.42], [0.66, -1.49, -0.04], [0.46, -0.09, -1.4]]}, {"site": "O2", "mean": -1.79, "tensor": [[-1.18, 0.27, -0.15], [0.27, -1.61, -0.11], [-0.23, -0.14, -2.57]]}, {"site": "O3", "mean": -1.69, "tensor": [[-1.24, 0.56, 0.19], [0.48, -2.59, -0.54], [0.17, -0.48, -1.25]]}, {"site": "O4", "mean": -1.78, "tensor": [[-2.86, -0.69, -0.86], [-0.61, -1.16, -0.27], [-0.91, -0.31, -1.32]]}], "infrared_active_frequencies_cm-1": [59, 90, 110, 116, 123, 126, 128, 144, 150, 167, 174, 177, 194, 198, 205, 210, 214, 225, 229, 240, 255, 438, 448, 481, 493, 581, 583, 594, 595, 644, 648, 981, 992, 1041, 1078, 1150, 1151, 1187, 1224], "permittivity_that_each_adds": [0.85, 2.14, 0.0, 0.09, 0.13, 0.05, 0.02, 0.6, 0.83, 0.24, 0.05, 0.2, 0.0, 0.01, 0.5, 0.16, 0.4, 0.38, 0.0, 0.1, 0.01, 0.01, 0.0, 0.01, 0.0, 0.03, 0.0, 0.0, 0.02, 0.03, 0.02, 0.07, 0.0, 0.1, 0.0, 0.11, 0.09, 0.04, 0.06], "other_optical_frequencies_cm-1": [66, 82, 89, 91, 105, 126, 127, 128, 134, 147, 154, 162, 177, 178, 193, 198, 199, 210, 218, 219, 227, 233, 245, 247, 417, 421, 453, 458, 589, 595, 614, 617, 650, 658, 979, 980, 1041, 1057, 1127, 1129, 1188, 1209], "highest_polar_longitudinal_frequency_cm-1": 1287}, "structure": {"cell": {"a": 6.702, "b": 8.12, "c": 8.584, "beta": 114.07}, "sites": [["Pr", "4e", 0.1141, 0.1954, 0.2243], ["S", "4e", 0.278, 0.583, 0.0652], ["Cl", "4e", 0.2324, 0.0358, 0.9717], ["O", "4e", 0.1273, 0.6854, 0.112], ["O", "4e", 0.1768, 0.5821, 0.8726], ["O", "4e", 0.2892, 0.0877, 0.6236], ["O", "4e", 0.494, 0.6573, 0.1266]], "relaxed_in": "r²SCAN", "starting_structure": "a calculated one from the Materials Project"}, "ground_state": {"method": "r²SCAN", "program": "our DFT code", "energy_above_hull_meV_per_atom": 0, "magnetic_order_without_4f_moments": "none"}, "notes_on_the_results": {"notes": ["Of the 7.34 that the ions add to the mean permittivity, 2.14 comes from the vibration at 90 cm⁻¹ (kinetic energy 63% O, 24% Pr and 11% S), 0.85 from that at 59 cm⁻¹ (70% Pr and 19% O) and 0.83 from that at 150 cm⁻¹ (42% O, 27% Pr and 24% Cl). The polar vibrations' mean frequency, weighted by what each adds and taken over inverse squares, is 106 cm⁻¹.", "The lowest optical vibration's kinetic energy is 70% Pr and 19% O, and the highest one's 57% O and 43% S.", "The structure's symmetry forbids piezoelectricity."]}, "run_times": {"this_property": ["Our DFT code, r²SCAN DFPT Γ-point phonons, permittivity and Born charges with their ground state (28 atoms, 24 k-points): 23 min on 16 vCPUs (Intel Xeon)."]}}